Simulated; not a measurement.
{"formula": "Hf2CoB2", "space_group": "Cmmm", "property": "plasma frequency and Fermi velocity", "method": {"name": "r²SCAN", "program": "The DFT code and BoltzTraP2 26.3.1", "known_error": "In our tests on 28 metals, its plasma frequencies missed the measured ones by 13% in the median and were mostly too high, most of all in the magnets Fe and FeSn, at 1.7 and 2.6 times the measured."}, "notes": ["BoltzTraP2 interpolated the bands from 528 irreducible k-points. The sums over the Fermi surface are at 300 K, without spin–orbit coupling. The plasma frequency is Drude's, unscreened. All electrons are taken to have one mean free path λ, which isn't calculated. Correlations that make electrons heavier are left out.", "These are the figures of the magnetic order that is given, and can change much with that order.", "The remaining notes are on the crystal's structure and ground state.", "r²SCAN puts the magnetic metals Cr, Fe and Co too low in energy beside many of their compounds, so one that has been made can seem unstable, most of all where that element is among its competing phases.", "r²SCAN can give a metal moments that are too large, or that the real one lacks, and can choose the wrong order."], "caution": "The crystal's structure or ground state is in some doubt; see the notes after the results.", "values": {"plasma_frequency_eV": 4.15, "rms_fermi_velocity_1e5_m_per_s": 4.75, "resistivity_times_mean_free_path_1e-16_ohm_m2": 14.7, "lowest_plasma_frequency_eV": 3.27, "highest_plasma_frequency_eV": 4.88, "resistivity_times_mean_free_path_along_best_axis_1e-16_ohm_m2": 11.1, "resistivity_times_mean_free_path_along_worst_axis_1e-16_ohm_m2": 23.9, "spin_polarisation_of_current_percent": 40}, "structure": {"cell": {"a": 3.143, "b": 11.67, "c": 3.389}, "sites": [["Hf", "4i", 0, 0.1335, 0], ["Co", "2c", 0.5, 0, 0.5], ["B", "4j", 0, 0.2885, 0.5]], "relaxed_in": "r²SCAN", "starting_structure": "a calculated one from the Open Quantum Materials Database"}, "ground_state": {"method": "r²SCAN", "program": "dft", "energy_above_hull_meV_per_atom": 57, "magnetic_order": "ferromagnetic", "kind_of_order_is_decided_in_this_method": false}, "notes_on_the_results": {"notes": ["The plasma frequency is 4.88 eV along a, 4.14 along c and 3.27 along b, with a root mean square of 4.15.", "The resistivity times λ is 11.1 × 10⁻¹⁶ Ω m² along a, 13.7 along c and 23.9 along b, with a harmonic mean of 14.7.", "The mean plasma frequency is 3.47 eV for the majority spin and 2.27 eV for the minority spin, which add in squares. In these sums the two spins have 0.28 and 0.09 states per eV and atom, with root-mean-square velocities of 4.56 and 5.30 × 10⁵ m/s. With one relaxation time, the current's spin polarisation is 40%, in favour of the majority spin.", "The remaining notes are on the crystal's structure and ground state.", "The magnetic order is undecided, since the lowest states are too close to rank with confidence."]}, "run_times": {"this_property": ["r²SCAN single point with band energies, 3 runs (5 atoms, 1,728 k-points, spin-polarised): from 14 s (bands at 204 k-points) to 21 s (bands at 528 k-points) on 16 vCPUs (Intel Xeon), summing to 55 s.", "BoltzTraP2, band interpolation and Boltzmann transport, 2 runs (5 atoms, 6 bands): 8 s (204 irreducible k-points) and 9 s (528 irreducible k-points) on 4 vCPUs (AMD EPYC).", "Together these used 16 vCPU-minutes."]}}